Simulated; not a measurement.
{"formula": "Li2Ba2UN4", "space_group": "C2/m", "property": "relaxed structure and formation energy", "method": {"name": "r²SCAN", "program": "dft", "known_error": "On compounds of Pa to Cm in our tests, with or without rVV10, it missed over 50 measured formation enthalpies by 0.07 to 0.08 eV per atom and 147 volumes by 2.2% on average. Its competing phases and elements may have used any of our builds. Put on one zero, their energies agreed within 0.13 meV per atom in nine of ten, but about one magnetic run in fifty ended in another state."}, "notes": ["A learned potential took the relaxation's first steps, and DFT finished it. No distortion of lower symmetry was looked for, except any that an order of spins or orbitals brings, so the crystal may be unstable against one.", "The values with spin–orbit coupling rest on a further run, with no atom moved. All the others leave it out. With Pa to Cm we haven't tested the coupling's effect on the formation energy against measurement, and it can differ much between functionals and between programs.", "The hull is built from a list of measured and predicted phases of these elements, in the same method. Most of those were relaxed by a learned potential and then loosely by DFT, which in a few left the potential's cell as it was.", "In our tests the cohesive energies of Th to Cm missed by up to 1 eV per atom.", "A label such as N1 counts that element's sites, in the structure's order.", "The formation energy is relative to bcc Li, bcc Ba, α-U and N₂ molecules.", "Our list of phases has no other structure of this formula, so none was compared.", "In our tests against measurement, r²SCAN bound U₂N₃ too strongly, by 0.12 to 0.15 eV per atom, though it had UN's formation energy right.", "Uranium has no stable isotope, so this crystal is radioactive.", "The gap in r²SCAN is typically 20 to 30% too narrow, by our tests."], "structure": {"cell": {"a": 12.449, "b": 3.579, "c": 6.41, "beta": 111.45}, "sites": [["Li", "4i", 0.3218, 0, 0.0126], ["Ba", "4i", 0.1445, 0, 0.5861], ["U", "2a", 0, 0, 0], ["N", "4i", 0.1832, 0, 0.145], ["N", "4i", 0.4855, 0, 0.214]], "relaxed_in": "r²SCAN", "before_relaxation": {"source": "a calculated one from the Alexandria database", "space_group": "C2/m", "cell": {"a": 12.607, "b": 3.606, "c": 6.445, "beta": 111.11}, "sites": [["Li", "4i", 0.3219, 0, 0.0106], ["Ba", "4i", 0.1444, 0, 0.5869], ["U", "2a", 0, 0, 0], ["N", "4i", 0.1826, 0, 0.147], ["N", "4i", 0.4851, 0, 0.2108]]}}, "values": {"formation_energy_eV_per_atom": -1.032, "energy_above_hull_meV_per_atom": 32, "cohesive_energy_eV_per_atom": 4.57, "band_gap_eV": 1.31, "gap_is_direct": false, "least_direct_gap_eV": 1.34, "density_g_per_cm3": 7.28, "volume_Å3_per_atom": 14.77, "magnetic_order": "none", "formation_energy_with_spin_orbit_eV_per_atom": -1.054, "band_gap_with_spin_orbit_eV": 1.22, "least_direct_gap_with_spin_orbit_eV": 1.24, "dimensions_of_bonding": 3, "is_polar": false, "nearest_neighbours_Å": {"Li–N": 1.97, "U–N": 2.12, "Li–Ba": 2.82}, "neighbours": {"Li": "4 N (1 at 1.97, 2 at 2.04 and 1 at 2.18 Å), 2 Li at 2.49 Å, 3 Ba (1 at 2.82 and 2 at 3.03 Å) and 2 U at 2.87 Å", "Ba": "3 Li (1 at 2.82 and 2 at 3.03 Å), 7 N at 2.84 to 3.06 Å, 5 Ba (1 at 3.36, 2 at 3.58 and 2 at 3.67 Å) and 1 U at 3.52 Å [1 more N at 3.44 Å]", "U": "6 N (2 at 2.12 and 4 at 2.30 Å) [UN₆ octahedron, angles 78 to 102°]", "N1": "3 Li (2 at 2.04 and 1 at 2.18 Å), 1 U at 2.12 Å and 3 Ba (2 at 2.84 and 1 at 3.04 Å)", "N2": "1 Li at 1.97 Å, 2 U at 2.30 Å and 4 Ba (2 at 3.00 and 2 at 3.06 Å)"}, "shortest_distances_of_other_pairs_Å": {"U–U": 3.58}, "lowest_mixture_of_other_formulas": [{"formula": "LiBaUN3", "space_group": "Cmcm", "share_of_atoms": 0.606, "formation_energy_eV_per_atom": -1.309, "structure_is_from": "our own calculations"}, {"formula": "Li12UN6", "space_group": "R-3", "share_of_atoms": 0.192, "formation_energy_eV_per_atom": -0.75, "structure_is_by_analogy": true}, {"formula": "Ba12N7", "space_group": "P2/m", "share_of_atoms": 0.181, "formation_energy_eV_per_atom": -0.624, "structure_is_from": "our own calculations"}, {"formula": "BaN2", "space_group": "C2/c", "share_of_atoms": 0.021, "formation_energy_eV_per_atom": -0.68, "structure_is_from": "the Materials Project"}], "energy_above_that_mixture_meV_per_atom": 32}, "notes_on_the_results": {"notes": ["Through its 4 N, Li shares edges with 2 Li, 3 Ba and 2 U, and corners with 2 Li (Li–N–Li 122°), 7 Ba and 1 U. Through its 7 N, Ba shares faces with 3 Ba and 1 U, edges with 3 Li, 4 Ba and 1 U, and corners with 7 Li and 6 U. Through its 6 N, U shares faces with 2 Ba, edges with 4 Li, 2 Ba and 2 U, and corners with 2 Li and 12 Ba.", "No moments survive from a start with parallel spins.", "The band gap is indirect, from the zone-boundary point k = (1, 0, −0.5) to Γ. The least direct gap lies at the zone-boundary point k = (1, 0, −0.5). Here k is in the reciprocal axes of the conventional cell."]}, "run_times": {"relaxation_and_ground_state": ["The learned potential PET-OMat, first guess at the structure, which DFT may not use (9 atoms): 13 s on 4 vCPUs (Intel Xeon).", "r²SCAN single point, 3 runs (9 atoms): from 10 s (48 k-points) to 26 s (324 k-points) on 4 vCPUs (Intel Xeon), summing to 57 s.", "r²SCAN relaxation (9 atoms, 80 k-points, 10 steps): 98 s on 4 vCPUs (Intel Xeon).", "r²SCAN single point with band energies, 3 runs (9 atoms, 80 k-points): from 11 s (bands at 11 k-points) to 20 s (bands at 142 k-points) on 4 vCPUs (Intel Xeon), summing to 44 s.", "r²SCAN+SOC single point with band energies (9 atoms, 48 k-points, bands at 12 k-points): 24 s on 4 vCPUs (Intel Xeon).", "Together these used 16 vCPU-minutes."]}}